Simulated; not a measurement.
{"formula": "Rb2MnSc2Se6", "space_group": "C2/m", "property": "refractive index and optical absorption", "method": {"name": "r²SCAN+rVV10 by independent particles, moved to HSE06's gap, without excitons, local fields, phonons or spin–orbit coupling", "program": "dft", "known_error": "We have no test on magnets, and in our tests on 54 other crystals with direct gaps over 1.2 eV, it missed the refractive index measured below the gap by 3% on average."}, "notes": ["In a magnet one shift for all transitions is crude, and those within an ion's own shell, which colour many such crystals, are missing.", "HSE06 can hold up moments and open a false gap in a compound that is really a metal, as many with one d electron or a mixed valence are.", "The onsets share the error of HSE06's gap. In our tests on 44 magnetic insulators of 3d metals, HSE06 missed the measured gap, mostly an edge of absorption, by 0.7 eV on average, and was usually too wide.", "Coordinates of k are in the reciprocal axes of the conventional cell.", "The remaining notes are on the crystal's structure and ground state.", "Without a U, the gap in r²SCAN+rVV10 of a compound with moments on an open d shell can be several times too narrow.", "r²SCAN+rVV10 can choose the wrong magnetic order, or give one to a crystal that really has none."], "caution": "The crystal's structure or ground state is in some doubt; see the notes after the results.", "structure": {"cell": {"a": 6.633, "b": 11.433, "c": 8.362, "beta": 106.36}, "sites": [["Rb", "4g", 0, 0.1726, 0], ["Mn", "2c", 0, 0, 0.5], ["Sc", "4h", 0, 0.3321, 0.5], ["Se", "4i", 0.2513, 0, 0.3194], ["Se", "8j", 0.2233, 0.1554, 0.6824]], "relaxed_in": "r²SCAN+rVV10", "starting_structure": "a calculated one from the Alexandria database"}, "values": {"refractive_index_at_long_wavelengths": 2.94, "electronic_permittivity": 8.63, "refractive_index_at_589_nm": 2.6, "refractive_index_at_589_nm_by_polarisation": {"along b": 2.63, "along a": 2.63, "perpendicular to the ab plane": 2.65}, "birefringence_at_long_wavelengths": 0.609, "birefringence_at_589_nm": 0.028, "abbe_number": null, "onset_of_direct_absorption_at_1_per_μm_eV": 0.78, "onset_above_band_gap_eV": 0.22, "onset_of_direct_absorption_at_10_per_μm_eV": 1.79, "direct_absorption_at_589_nm_per_μm": 19, "efficiency_of_an_ideal_solar_cell_0.5_μm_thick_by_direct_absorption_percent": 15.1}, "ground_state": {"method": "r²SCAN+rVV10", "program": "dft", "energy_above_hull_meV_per_atom": 39, "magnetic_order": "ferromagnetic", "kind_of_order_is_decided_in_this_method": false}, "notes_on_the_results": {"notes": ["Every transition is moved up by 0.18 eV, which makes the least direct gap 0.75 eV, as in HSE06. The band gap in HSE06 is 0.56 eV, and without phonons nothing is absorbed between the two.", "The transition across r²SCAN+rVV10's least direct gap, at the zone-boundary point k = (0, 0, 0.5), is weak: its Kane energy 2|p|²/m is 0.33 eV, as a mean over polarisations. That is summed over the 2 transitions within about 0.03 eV of the lowest. The first transition at that point whose mean Kane energy is 1 eV or more lies 1.11 eV higher.", "Some polarisation reaches 1 per μm at 0.77 eV, and at 0.96 eV all of them do, a spread of 0.20 eV. The first polarisation lies nearly perpendicular to the bc plane and the last perpendicular to the ab plane, 79° apart.", "Up to 8 eV, the mean ε₂, smoothed by 0.1 eV, has 6 peaks, of which the lowest in energy and the most prominent are 3.7 at 1.0 eV, 5.0 at 2.0 eV, 6.3 at 4.1 eV and 6.7 at 4.8 eV.", "Light of 589 nm lies above the direct gap, so the index there is the real part of a complex one, which we haven't tested and which can change fast with the wavelength. The mean index doesn't rise from 656 nm to 486, where it is 2.98 and 2.78, so it has no Abbe number.", "Sunlight (AM1.5G) offers 64.2 mA/cm² above the band gap of 0.56 eV, of which a film 500 nm thick on a mirror, with no reflection at its front, absorbs 55.8 by direct transitions. With only the radiative loss of a perfect absorber with that gap, a film's efficiency would be 15.1%.", "The remaining notes are on the crystal's structure and ground state.", "The magnetic order is undecided, since the lowest states are too close to rank with confidence."]}, "run_times": {"this_property": ["HSE06 single point with band energies, 2 runs (11 atoms, 24 k-points, bands at 3 k-points, spin-polarised): 46 to 57 s each on 16 vCPUs (Intel Xeon).", "PBEsol+U single point, 6 runs (11 atoms, 12 k-points, spin-polarised): 11 to 27 s each on 4 vCPUs (Intel Xeon), summing to 1.9 min.", "PBEsol+U search for the lowest filling of the orbitals (11 atoms, 12 k-points, spin-polarised, light settings): 15 s on 4 vCPUs (Intel Xeon).", "r²SCAN+rVV10 single point with independent-particle optics (11 atoms, 144 k-points, 147 bands, k·p interpolation between the k-points, spin-polarised): 1.8 min on 16 vCPUs (Intel Xeon).", "r²SCAN+rVV10 single point with independent-particle optics (11 atoms, 144 k-points, 1 k-point for the optics, 33 empty bands, spin-polarised): 1.7 min on 16 vCPUs (Intel Xeon).", "Together these used 92 vCPU-minutes."]}}